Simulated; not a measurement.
{"material": "amorphous SiO₂/largely crystalline HfO₂ with an oxide layer of Th", "family": "dipole layers between amorphous silica and largely crystalline hafnia", "design": {"dopant": "Th", "codopant": null, "share": 50}, "added_cations_1e14_per_cm2": {"Th": 7.26}, "method": "Learned potentials made this structure. NEP89 quenched the two films, and PET-MAD relaxed them, and then, with every mass set to 25 u, melted the middle of the stack at 5000 K, held it at 3200 K for 4.5 ps, cooled it to 1400 K in 9 ps and then to 100 K, and relaxed it. r²SCAN at 500 eV (PAW, Γ point, dipole correction) then relaxed it for up to 12 steps, towards 0.12 eV/Å. Atoms tagged 0 stayed where the potentials put them, and those tagged 2 moved as one body. The undoped stacks' and crystalline oxides' values were calculated beforehand in the DFT code, with the same PAW files. A threshold shift is the vacuum step of a blank, which is the same stack with a layer of HfO₂, less this stack's.", "check_against_measurements": "This method missed its check: for six elements, differences between mean shifts were 0.32 V off, where 0.25 was allowed and predicting no change gives 0.44. That supports a large change's direction, and not its size. The other quantities are unchecked. No measured shift was compared for Th.", "limits": "There is no silicon channel, gate metal or fixed charge, and the layer was put at the interface by hand. The potentials have no explicit long-range electrostatics. PET-MAD's energies favour large dipoles more than r²SCAN's do, so it probably exaggerates differences between layers. The slab's free faces can set its gap. The melt's height is fixed by an assumed volume for each oxide, which the added thickness mostly repeats.", "note": "This is one small glass. Its step scatters from glass to glass by 0.6 to 1.2 V, depending on the layer, so only the mean of many is a prediction. A state's shares are as the DFT code divides it among the atoms, and another division would give other shares.", "zero_of_the_shifts": "The blank only adds HfO₂ to HfO₂, which should shift nothing, yet its vacuum step lies 0.26 ± 0.05 V from that of the stack with no layer, for an unknown cause. So the zero of these shifts is unsure by about that much, and those from the blank were mostly more negative than the measured ones.", "threshold_shift_of_all_cells_V": {"mean": -0.469, "standard_error": 0.066, "cells": 127, "mean_from_the_stack_with_no_layer": -0.197}, "r2SCAN": {"vacuum_step_hafnia_less_silica_eV": -1.433, "slab_gap_eV": 4.001, "highest_filled_state_shares": {"O": 0.94, "Si": 0.0, "Hf": 0.05, "Th": 0.01}, "lowest_empty_state_shares": {"O": 0.44, "Si": 0.01, "Hf": 0.13, "Th": 0.41}, "threshold_shift_V": 0.137, "largest_force_left_eV_per_angstrom": 0.103, "dopants": {"Th": {"effective_coordination_number": 5.68, "oxygen_bond_angstrom": 2.346, "share_of_its_oxygens_on_Si": 0.5, "share_of_its_oxygens_on_Hf": 0.71}}, "Si_O_Si_bridges": 38, "oxygens_on_one_Si": 20, "O_O_bonds": 0}, "structure_from_the_learned_potentials": {"cell_angstrom": [10.5, 10.5, 30.0], "elements": "O O Si O O O O Si O O O Si O O O Si O Si Si O O O O O O O Si O Si Si O O O Si O O Si O Si O Si O O O O Si O O Si O Si O O O O Si O O Si O O Si Si O O Si Si O Si Si O O O O Hf O O O O O O O O O Hf Hf O Hf Hf O O Hf O Hf O O O Hf O Hf Hf O O O O O O Hf Hf O O O Hf Hf O O Hf O Hf O O Hf O O O Hf O O O O Hf Hf O Hf O O O Hf O O O O Hf Hf O Th O O O Th Th O O O Th Th O O O Th O Th O O O O Th O", "tags": "100010011000011001001011001001101010111110011001111100111000010011110011221211122212221211122112112121212221221112121211222212211112221121112121111111111111111111111111", "positions_angstrom": [[6.472, 9.103, 10.101], [10.329, 9.98, 5.651], [3.38, 1.358, 6.354], [6.757, 5.049, 8.548], [0.706, 9.342, 10.18], [6.169, 8.656, 5.851], [4.841, 9.188, 8.033], [3.561, 9.101, 12.037], [2.477, 0.202, 18.32], [3.032, 5.545, 5.426], [8.821, 7.913, 5.727], [7.364, 7.682, 6.394], [7.902, 3.769, 6.579], [8.229, 7.266, 10.372], [3.409, 1.864, 10.665], [0.332, 0.782, 6.47], [10.494, 8.426, 7.759], [4.289, 2.04, 9.318], [10.331, 9.633, 8.849], [9.469, 2.91, 8.575], [9.525, 3.735, 11.147], [4.723, 3.605, 9.175], [5.011, 5.741, 10.644], [5.442, 0.899, 9.484], [10.488, 4.592, 6.871], [1.016, 7.548, 5.46], [10.368, 3.455, 9.798], [3.54, 8.05, 6.088], [9.413, 3.357, 7.015], [6.38, 0.176, 15.744], [1.323, 1.97, 12.63], [0.295, 0.471, 8.073], [0.988, 2.375, 10.158], [10.304, 8.426, 6.129], [8.087, 5.531, 15.456], [1.853, 0.997, 6.034], [0.749, 8.637, 11.643], [8.302, 5.662, 12.373], [2.843, 9.079, 18.369], [8.217, 3.3, 13.322], [2.113, 2.562, 11.31], [9.912, 2.078, 6.147], [6.963, 6.157, 6.091], [6.866, 3.891, 10.924], [0.716, 4.773, 9.329], [3.625, 4.202, 6.192], [1.872, 6.428, 7.592], [2.275, 8.042, 11.856], [7.757, 8.462, 9.424], [4.031, 9.322, 10.521], [5.842, 4.62, 9.84], [5.299, 9.991, 16.79], [3.558, 1.579, 7.961], [3.666, 2.724, 5.503], [8.356, 5.256, 18.498], [5.171, 9.794, 9.496], [3.059, 10.468, 12.637], [4.324, 0.111, 5.887], [2.386, 6.914, 6.108], [5.187, 4.408, 6.56], [7.48, 7.823, 7.994], [8.772, 7.116, 11.879], [4.714, 9.126, 6.432], [2.556, 3.998, 7.416], [9.945, 3.621, 16.266], [8.129, 4.122, 11.91], [1.289, 6.602, 14.883], [10.341, 0.008, 18.264], [6.7, 4.818, 6.937], [1.29, 4.928, 7.827], [10.383, 7.277, 11.724], [8.796, 9.699, 9.313], [6.404, 5.776, 24.51], [1.154, 8.53, 22.749], [1.198, 0.452, 20.089], [1.145, 5.802, 22.558], [9.808, 7.23, 20.17], [2.865, 4.624, 20.961], [9.958, 9.975, 20.834], [4.657, 8.532, 22.737], [4.656, 0.557, 22.552], [6.404, 0.526, 24.505], [4.317, 9.291, 19.15], [2.901, 5.778, 24.504], [9.906, 9.65, 23.047], [8.152, 1.813, 24.142], [4.757, 4.47, 18.883], [8.152, 7.062, 24.139], [4.664, 5.876, 20.425], [7.983, 9.309, 19.03], [2.458, 3.286, 17.808], [4.654, 1.815, 24.136], [4.652, 3.281, 22.747], [6.338, 3.267, 18.986], [6.594, 4.394, 20.793], [9.903, 8.215, 24.574], [2.928, 6.821, 14.81], [8.083, 0.232, 20.461], [6.401, 8.217, 24.561], [1.767, 3.516, 19.635], [4.653, 7.067, 24.131], [8.299, 8.227, 12.934], [6.401, 2.967, 24.571], [1.525, 5.492, 18.93], [1.149, 3.278, 22.746], [9.9, 5.773, 24.51], [8.159, 8.527, 22.749], [1.684, 0.43, 14.004], [9.899, 4.397, 23.039], [9.9, 2.965, 24.567], [1.97, 2.217, 15.105], [10.237, 0.779, 14.875], [8.347, 5.75, 20.441], [2.9, 4.398, 23.039], [9.983, 4.682, 20.927], [2.907, 8.217, 24.56], [4.367, 8.557, 15.229], [9.907, 0.525, 24.518], [1.365, 6.554, 20.593], [6.511, 6.921, 20.129], [2.901, 2.966, 24.566], [2.906, 9.65, 23.035], [8.159, 0.551, 22.561], [4.654, 5.802, 22.554], [6.252, 10.144, 20.901], [1.152, 1.814, 24.138], [2.908, 0.526, 24.503], [0.954, 5.933, 16.342], [3.142, 7.161, 20.897], [5.121, 1.694, 18.92], [4.358, 0.479, 20.394], [6.403, 4.398, 23.041], [8.15, 3.274, 22.747], [1.15, 7.064, 24.138], [5.189, 4.858, 13.539], [0.262, 2.2, 19.494], [8.151, 5.801, 22.558], [9.862, 8.623, 18.701], [4.306, 6.835, 18.677], [2.752, 9.93, 20.985], [1.149, 0.555, 22.558], [1.474, 8.46, 19.133], [6.41, 9.65, 23.036], [9.382, 5.643, 16.841], [0.388, 7.916, 14.752], [3.313, 5.577, 17.152], [4.486, 3.893, 16.148], [5.742, 1.612, 15.341], [1.011, 5.383, 13.82], [9.276, 1.825, 17.48], [6.493, 3.951, 15.058], [4.441, 8.222, 13.096], [6.427, 9.479, 14.659], [5.348, 7.133, 16.243], [6.078, 8.111, 18.227], [3.642, 1.728, 16.657], [7.252, 3.125, 17.212], [7.949, 1.893, 19.458], [2.737, 1.878, 20.398], [9.097, 9.23, 14.66], [3.108, 10.276, 15.267], [3.663, 5.811, 12.428], [0.357, 9.687, 12.826], [2.486, 4.068, 11.75], [7.91, 0.291, 16.318], [9.23, 7.734, 17.039], [0.159, 3.33, 14.138], [3.04, 8.296, 16.979]]}, "structure_after_r2SCAN": {"cell_angstrom": [10.5, 10.5, 30.0], "elements": "O O Si O O O O Si O O O Si O O O Si O Si Si O O O O O O O Si O Si Si O O O Si O O Si O Si O Si O O O O Si O O Si O Si O O O O Si O O Si O O Si Si O O Si Si O Si Si O O O O Hf O O O O O O O O O Hf Hf O Hf Hf O O Hf O Hf O O O Hf O Hf Hf O O O O O O Hf Hf O O O Hf Hf O O Hf O Hf O O Hf O O O Hf O O O O Hf Hf O Hf O O O Hf O O O O Hf Hf O Th O O O Th Th O O O Th Th O O O Th O Th O O O O Th O", "tags": "100010011000011001001011001001101010111110011001111100111000010011110011221211122212221211122112112121212221221112121211222212211112221121112121111111111111111111111111", "positions_angstrom": [[6.477, 9.089, 10.108], [10.329, 9.98, 5.651], [3.38, 1.358, 6.354], [6.757, 5.049, 8.548], [0.727, 9.349, 10.165], [6.169, 8.656, 5.851], [4.841, 9.188, 8.033], [3.572, 9.082, 12.004], [2.441, 0.163, 18.262], [3.032, 5.545, 5.426], [8.821, 7.913, 5.727], [7.364, 7.682, 6.394], [7.902, 3.769, 6.579], [8.215, 7.208, 10.341], [3.437, 1.825, 10.655], [0.332, 0.782, 6.47], [10.494, 8.426, 7.759], [4.31, 2.033, 9.309], [10.331, 9.633, 8.849], [9.469, 2.91, 8.575], [9.549, 3.668, 11.15], [4.723, 3.605, 9.175], [5.014, 5.742, 10.633], [5.474, 0.899, 9.459], [10.488, 4.592, 6.871], [1.016, 7.548, 5.46], [10.388, 3.434, 9.786], [3.54, 8.05, 6.088], [9.413, 3.357, 7.015], [6.344, 0.141, 15.673], [1.332, 1.929, 12.568], [0.295, 0.471, 8.073], [1.021, 2.354, 10.099], [10.304, 8.426, 6.129], [8.03, 5.453, 15.502], [1.853, 0.997, 6.034], [0.761, 8.607, 11.605], [8.362, 5.61, 12.356], [2.808, 9.046, 18.338], [8.183, 3.251, 13.29], [2.132, 2.537, 11.266], [9.912, 2.078, 6.147], [6.963, 6.157, 6.091], [6.878, 3.879, 10.898], [0.712, 4.771, 9.329], [3.625, 4.202, 6.192], [1.872, 6.428, 7.592], [2.287, 8.023, 11.805], [7.757, 8.439, 9.431], [4.034, 9.332, 10.494], [5.842, 4.622, 9.836], [5.29, 9.982, 16.756], [3.558, 1.579, 7.961], [3.666, 2.724, 5.503], [8.411, 4.983, 18.498], [5.19, 9.795, 9.487], [3.064, 10.44, 12.613], [4.324, 0.111, 5.887], [2.386, 6.914, 6.108], [5.187, 4.408, 6.56], [7.48, 7.823, 7.994], [8.784, 7.074, 11.84], [4.714, 9.126, 6.432], [2.556, 3.998, 7.416], [9.914, 3.542, 16.189], [8.142, 4.077, 11.884], [1.255, 6.545, 14.844], [10.32, -0.062, 18.205], [6.7, 4.818, 6.937], [1.29, 4.928, 7.827], [10.391, 7.249, 11.659], [8.803, 9.674, 9.337], [6.394, 5.731, 24.466], [1.143, 8.485, 22.706], [1.164, 0.411, 20.022], [1.135, 5.758, 22.514], [9.777, 7.154, 20.151], [2.857, 4.589, 20.913], [9.933, 9.924, 20.785], [4.647, 8.487, 22.694], [4.646, 0.512, 22.509], [6.394, 0.481, 24.462], [4.281, 9.273, 19.108], [2.891, 5.733, 24.46], [9.896, 9.605, 23.003], [8.142, 1.768, 24.099], [4.77, 4.443, 18.827], [8.142, 7.017, 24.096], [4.678, 5.827, 20.38], [7.956, 9.292, 18.976], [2.418, 3.259, 17.792], [4.643, 1.77, 24.092], [4.642, 3.236, 22.703], [6.34, 3.229, 18.936], [6.572, 4.327, 20.77], [9.893, 8.17, 24.531], [2.887, 6.817, 14.776], [8.054, 0.191, 20.424], [6.391, 8.172, 24.518], [1.704, 3.487, 19.616], [4.643, 7.022, 24.087], [8.286, 8.192, 12.869], [6.391, 2.922, 24.527], [1.541, 5.48, 18.895], [1.139, 3.233, 22.703], [9.89, 5.728, 24.466], [8.149, 8.482, 22.706], [1.682, 0.406, 13.961], [9.888, 4.352, 22.996], [9.89, 2.92, 24.524], [1.966, 2.182, 15.057], [10.214, 0.753, 14.794], [8.363, 5.655, 20.391], [2.89, 4.353, 22.996], [10.0, 4.588, 20.892], [2.897, 8.172, 24.517], [4.322, 8.515, 15.192], [9.897, 0.48, 24.475], [1.396, 6.54, 20.564], [6.546, 6.834, 20.03], [2.891, 2.921, 24.523], [2.896, 9.605, 22.992], [8.149, 0.506, 22.518], [4.644, 5.757, 22.51], [6.231, 10.099, 20.858], [1.142, 1.769, 24.095], [2.898, 0.481, 24.46], [0.932, 5.839, 16.287], [3.164, 7.13, 20.88], [5.107, 1.671, 18.909], [4.329, 0.455, 20.364], [6.393, 4.354, 22.997], [8.14, 3.229, 22.703], [1.14, 7.019, 24.095], [5.163, 4.851, 13.525], [0.219, 2.149, 19.42], [8.141, 5.756, 22.514], [9.828, 8.565, 18.697], [4.291, 6.805, 18.657], [2.728, 9.909, 20.943], [1.139, 0.51, 22.514], [1.455, 8.429, 19.124], [6.4, 9.605, 22.992], [9.364, 5.551, 16.833], [0.302, 7.824, 14.729], [3.296, 5.528, 17.14], [4.457, 3.84, 16.129], [5.689, 1.557, 15.24], [1.041, 5.345, 13.751], [9.236, 1.776, 17.447], [6.444, 3.88, 15.001], [4.434, 8.189, 13.06], [6.383, 9.435, 14.602], [5.319, 7.12, 16.223], [6.036, 8.112, 18.189], [3.603, 1.694, 16.635], [7.19, 3.004, 17.136], [7.921, 1.851, 19.435], [2.693, 1.849, 20.334], [9.077, 9.228, 14.582], [3.067, 10.22, 15.239], [3.637, 5.798, 12.408], [0.374, 9.629, 12.81], [2.493, 4.041, 11.69], [7.881, 0.267, 16.224], [9.171, 7.609, 17.099], [0.158, 3.287, 14.076], [3.013, 8.258, 16.96]]}, "run_times": ["melt and quench of 2 cells with the learned potential PET-MAD, 64 runs (168 atoms): 2,776 to 5,001 s each on 4 vCPUs (AMD EPYC, Intel Xeon).", "r²SCAN relaxation, 127 runs (168 atoms): 162 to 802 s each on 16 vCPUs (AMD EPYC, Intel Xeon).", "HSE06 single point, 4 runs (168 atoms): 509 to 933 s each on 16 vCPUs (AMD EPYC, Intel Xeon)."]}